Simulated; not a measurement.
{"compound": "Cr(C13H18Si)(CO)3", "formula": "C16H18CrO3Si", "g_per_mol": 338.4, "ligands_with_charges_guessed_from_their_bond_lengths": {"C13H18Si": "CCCC#C[Si](C)(C)c1ccccc1, bound by 6 C", "CO": "[C-]#[O+], bound by 1 C"}, "crystal": "The start is a measured structure (at 233 K, Hoffmann et al., 2013, doi:10.1021/om400378s; COD 4081248). Some of its sites were disordered, and only one of each was kept. As it's used here, it's in P-1 and is made of molecules, with 2 C16H18CrO3Si in a primitive cell.", "method": "Plane-wave PAW DFT in VASP 6.6.1, at 520 eV, without spin–orbit coupling. rev-vdW-DF2 relaxed the crystal, with its cell and in its starting symmetry unless a mode at Γ proved clearly unstable, and the free molecule. r²SCAN-D4, r²SCAN+rVV10 and, in all but the dearest crystals, PBE0-D4 are single points on those structures. The compound is taken to stay this crystal and to evaporate whole: melting, other crystal forms, the loss of a ligand and decomposition weren't calculated, so a value doesn't show that it can be sublimed. Each molecule is in a cube that keeps it over 9 Å from its images, with a dipole correction. The crystal's k-mesh is 3×2×2 for its energies, in a primitive cell of 6.5×10.5×12.4 Å. PBE0's exact exchange is cut off at 7 Å in both phases. No larger or smaller molecule was tried in the vapour. Every method shares rev-vdW-DF2's harmonic vibrations. The crystal has no thermal expansion or disorder, which overstates the entropy of sublimation and the pressure. The gas is ideal, with one conformer and any mirror image. Above its melting point the real pressure is the liquid's, which is lower. The vibrations come from finite differences, of 0.007 Å in the gas and 0.007 Å in the crystal, in a cell of 156 atoms at one k-point, with Phonopy and no dipole–dipole correction. Imaginary modes count as real, and none as under 8 cm⁻¹. By our own approximation, each group that can turn has a weak further spring, so that its entropy tends to a free rotor's and doesn't grow without limit.", "known_errors": ["In a check against measurements, rev-vdW-DF2 met our marks for enthalpies and temperatures, but missed our mark for changes between like compounds. They're mostly halides, carbonyls, cyclopentadienyls and β-diketonates, with no amide or alkoxide. Some vibrations, single points and gases' shapes were redone after its first scores.", "On 69 measured crystals the enthalpy's mean error was 13% in rev-vdW-DF2, 13% in r²SCAN-D4, 19% in r²SCAN+rVV10 and 11% in PBE0-D4, with biases of +8%, +3%, +17% and +3%. Part of that is the measurements', as two of one compound differ by 13% on average, in the 39 that have several. In rev-vdW-DF2 the change between 92 like pairs was off by 14 kJ/mol (81% of its mean size), with the right sign in 40 of the 53 changes of 10 kJ/mol or more.", "On 29, the kelvins at which a measured pressure is reached were off by 8%, 12%, 8% and 12%, in that order of methods, and the pressures by a mean 1.0, 1.6, 1.0 and 1.7 powers of ten. For the 16 metal-organics, hypothetical packings included, log10 of the calculated pressure over the measured one averaged +1.2, +1.9, +0.1 and +2.4, and 9 M(acac)3's entropies of sublimation were 12 to 20% too high, which r²SCAN+rVV10's high enthalpies offset.", "Hypothetical packings were off by 24% in 25 enthalpies and 15% in 6 temperatures, in rev-vdW-DF2. The worst temperature, ZrBr4's, was off by -44%.", "A second DFT program, our DFT code, repeated 44 early crystals' static energies on the same structures. It differed by a mean 1.5% in r²SCAN+rVV10, but was always lower in rev-vdW-DF2: by 4 to 7% for compounds with carbon, and by up to 18% for halides.", "In small crystals, 680 eV (six tested) or finer grids (five) moved the static energies by 0.6% at most. Another 3 Å on the least vacuum and the mesh's least repeat (eleven) moved them by up to 0.3%, or 2% in SbI3. A larger cell for the vibrations moved six crystals' entropies by up to 1.6%, and their lowest optical modes by up to 7%, but in 39 whose first cell had forces of over 0.04 eV/Å it moved the entropy by up to 6%, and in 17 of those a low mode by 10 to 58%. ", "For a random 30 early molecules of over 35 atoms, a longer search of the gas's shapes, from another seed, gained at most 0.6 kJ/mol (0.3% of the static energy). "], "spin": {"net_unpaired_electrons": "0", "about": "No other spin of the crystal's own molecule was calculated."}, "sublimation": [{"change": "Cr(C13H18Si)(CO)3, crystal → Cr(C13H18Si)(CO)3, gas", "static_energy_kJ_per_mol": {"rev-vdW-DF2": 134.1, "r²SCAN-D4": 123.3, "r²SCAN+rVV10": 137.2, "PBE0-D4": 122.8, "range": "14.4 kJ/mol, 11% of their mean size"}, "enthalpy_at_298_K_kJ_per_mol": {"rev-vdW-DF2": 128.8, "r²SCAN-D4": 118.0, "r²SCAN+rVV10": 131.9, "PBE0-D4": 117.5, "range": "14.4 kJ/mol, 12% of their mean size"}, "entropy_at_298_K_and_1_bar_J_per_mol_K": 256, "zero_point_change_kJ_per_mol": -4.3}], "vapour_pressure_over_the_crystal": {"°C": [25, 100, 150, 200], "log10_Pa": {"r²SCAN-D4": [-2.3, 1.8, 3.8, 5.3], "r²SCAN+rVV10": [-4.7, -0.1, 2.0, 3.7], "PBE0-D4": [-2.2, 1.9, 3.8, 5.3]}, "K_at_which_it_is_133_Pa_(1_Torr)": {"rev-vdW-DF2": 415, "r²SCAN-D4": 380, "r²SCAN+rVV10": 425, "PBE0-D4": 378, "range": "47 K, 12% of their mean size"}}, "parts_of_the_first_static_energy_kJ_per_mol": {"parting_the_rigid_molecules_in_rev-vdW-DF2": 140.2, "their_relaxing_in_the_gas_in_rev-vdW-DF2": -6.1, "the_D4_term_of_r²SCAN-D4": 74.2, "the_D4_term_of_PBE0-D4": 123.7}, "in_rev-vdW-DF2": {"mean_bonds_Å": {"measured": {"Cr–C": 2.088}, "relaxed_crystal": {"Cr–C": 2.092}, "gas": {"Cr–C": 2.083}}, "crystal": {"density_g_per_cm3": 1.402, "short_contacts_between_molecules_Å": {"O···H": 2.4, "C···H": 2.72, "H···H": 2.15}, "lowest_optical_modes_at_Γ_cm-1": "25 29 33 40 43 47 48 52 53 58 59 67", "space_group": "P-1", "hall_symbol": "-P 1", "cell_Å_and_degrees": [6.476, 10.543, 12.423, 106.728, 96.576, 94.415], "fractional_sites": "Cr 0.9913 0.4594 0.2078; Si 0.8718 0.7778 0.3986; O 0.1825 0.2647 0.0309; O 0.3043 0.4091 0.3835; O 0.3100 0.6713 0.1903; C 0.0157 0.9543 0.2591; C 0.9605 0.8839 0.3159; C 0.1054 0.3405 0.0998; C 0.1806 0.4282 0.3143; C 0.1844 0.5887 0.1975; C 0.4596 0.9805 0.1913; C 0.0821 0.0366 0.1905; C 0.2524 0.9798 0.1190; C 0.6437 0.8410 0.4690; C 0.0899 0.7628 0.5056; C 0.6771 0.3445 0.1374; C 0.6942 0.4570 0.0964; C 0.7102 0.3622 0.2549; C 0.7495 0.5856 0.1737; C 0.7658 0.4923 0.3319; C 0.7858 0.6064 0.2936; H 0.5231 0.0829 0.2430; H 0.5778 0.9381 0.1385; H 0.4399 0.9210 0.2498; H 0.1408 0.1383 0.2466; H 0.9440 0.0473 0.1338; H 0.1929 0.8772 0.0666; H 0.2742 0.0398 0.0606; H 0.6884 0.9419 0.5287; H 0.5921 0.7747 0.5175; H 0.5111 0.8442 0.4062; H 0.2175 0.7152 0.4643; H 0.0292 0.7023 0.5566; H 0.1529 0.8620 0.5638; H 0.6398 0.2446 0.0774; H 0.6729 0.4425 0.0052; H 0.7005 0.2764 0.2872; H 0.7706 0.6710 0.1412; H 0.7954 0.5033 0.4227"}, "gas": {"Cr(C13H18Si)(CO)3": {"search": "The learned potential OrbMol-v2 relaxed 40 shaken starts, with any groups turned, and no other isomer tried. DFT relaxed the shape that it has in the crystal's start, and the potential's lowest. They ended within 0.3 kJ/mol. One ring was then turned halfway to its next atom and it was relaxed again, which lowered it by 0.4 kJ/mol.", "ligand_atoms_at_bonding_distance": "Cr has 9 C", "dipole_D": 4.62, "symmetry_within_0.3_Å": {"symmetry_number": 1, "is_chiral": true}, "lowest_modes_cm-1": "8i 22 30 44 51 66 83 89 95 96 115 118", "structure_Å": "Cr -1.373 -0.623 0.094; Si 1.694 0.228 -1.804; O -1.375 2.380 0.080; O 0.082 -0.479 2.716; O -3.954 -0.537 1.628; C 2.845 0.741 0.959; C 2.444 0.521 -0.173; C -1.380 1.209 0.082; C -0.489 -0.534 1.694; C -2.948 -0.566 1.030; C 2.606 3.522 2.163; C 3.258 1.050 2.318; C 2.450 2.214 2.933; C 2.876 -0.721 -2.910; C 1.181 1.845 -2.599; C -2.137 -2.441 -0.893; C -0.894 -2.752 -0.303; C -2.243 -1.359 -1.808; C 0.236 -1.939 -0.588; C -1.107 -0.570 -2.085; C 0.167 -0.848 -1.496; H 2.247 3.413 1.128; H 3.662 3.838 2.123; H 2.030 4.330 2.636; H 4.335 1.301 2.326; H 3.139 0.147 2.942; H 1.390 1.919 2.975; H 2.788 2.342 3.975; H 3.162 -1.680 -2.452; H 3.796 -0.142 -3.082; H 2.415 -0.933 -3.888; H 0.475 2.403 -1.966; H 0.717 1.682 -3.585; H 2.070 2.477 -2.750; H -3.024 -3.017 -0.628; H -0.818 -3.562 0.422; H -3.210 -1.101 -2.240; H 1.174 -2.135 -0.062; H -1.219 0.298 -2.738"}}}, "doubts": ["Some of these results are doubtful; see the notes after them."], "notes_on_the_results": {"doubts": ["Free Cr(C13H18Si)(CO)3 has 1 mode under 15 cm⁻¹ in size. Unless it's only a group's turning, such a mode swings too far in the harmonic model, and each may overstate the pressure two to four times."]}, "run_times": ["r²SCAN single point on a molecule, to choose its spin, in VASP (39 atoms): 71 s on 16 vCPUs (Intel Xeon).", "rev-vdW-DF2 relaxation of a crystal and its cell in VASP (78 atoms): 3,971 s on 16 vCPUs (AMD EPYC).", "rev-vdW-DF2 force constants of a crystal by finite differences in VASP, 3 runs (156 atoms): 6,159 to 8,988 s each on 16 vCPUs (AMD EPYC).", "phonons and free energies from the force constants, in Phonopy (78 atoms): 3 s on 4 vCPUs (AMD EPYC).", "single points on a crystal, up to r²SCAN+rVV10, in VASP (78 atoms): 815 s on 16 vCPUs (Intel Xeon).", "single points on a crystal, up to PBE0, in VASP (78 atoms): 7,673 s on 32 vCPUs (AMD EPYC).", "rev-vdW-DF2 single point on a molecule in its crystal's shape, in VASP (39 atoms): 311 s on 16 vCPUs (AMD EPYC).", "a search of a molecule's shapes, with the learned potential OrbMol-v2 (39 atoms): 281 s on 8 vCPUs (AMD EPYC).", "rev-vdW-DF2 relaxation of a molecule in VASP, 3 runs (39 atoms): 2,835 to 4,202 s each on 16 vCPUs (Intel Xeon).", "rev-vdW-DF2 force constants of a molecule by finite differences in VASP, 6 runs (39 atoms): 1,858 to 2,162 s each on 16 vCPUs (AMD EPYC).", "single points on a molecule, up to r²SCAN+rVV10, in VASP (39 atoms): 686 s on 16 vCPUs (AMD EPYC).", "single points on a molecule, up to PBE0, in VASP (39 atoms): 358 s on 16 vCPUs (Intel Xeon)."]}